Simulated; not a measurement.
{"formula": "Ir2Ga2Si", "space_group": "P-3m1", "property": "electric field gradients and quadrupole couplings", "method": {"name": "r²SCAN", "program": "dft", "known_error": "These runs use's own PAW data, which differ from the ground state's."}, "notes": ["The gradients are for atoms at rest. Vzz is the tensor's principal value of largest size. A coupling is the size of eQVzz/h, for the isotope's tabulated quadrupole moment Q (Stone, IAEA, INDC(NDS)-0833, 2021).", "Spin–orbit coupling is left out, which can move the gradients at and beside Ir. In our tests it moved some heavy elements' by next to nothing, and Bi's in Bi₂Se₃ by over half."], "caution": "Some of these results are doubtful; see the notes after them.", "structure": {"cell": {"a": 4.04, "c": 5.368}, "sites": [["Ir", "2d", "1/3", "2/3", 0.1525], ["Ga", "2d", "1/3", "2/3", 0.6265], ["Si", "1a", 0, 0, 0]], "relaxed_in": "r²SCAN", "starting_structure": "a calculated one from the Alexandria database"}, "values": {"sites": {"Ir": {"Vzz_1e21_V_per_m2": -2.45, "asymmetry": 0.0, "Vzz_axis": "along c (towards a neighbouring Ga)", "isotope": "191Ir", "quadrupole_coupling_size_MHz": 48.3, "highest_NQR_line_MHz": 24.2}, "Ga": {"Vzz_1e21_V_per_m2": -5.31, "asymmetry": 0.0, "isotope": "69Ga", "quadrupole_coupling_size_MHz": 22.0, "highest_NQR_line_MHz": 11.0}, "Si": {"Vzz_1e21_V_per_m2": 5.22, "asymmetry": 0.0}}}, "ground_state": {"method": "r²SCAN", "program": "dft", "energy_above_hull_meV_per_atom": 100, "magnetic_order": "none"}, "notes_on_the_results": {"notes": ["By Löwdin's projections in the DFT code, Ir's d orbitals hold 8.15 electrons, and dxy + dx²−y² − (dxz + dyz)/2 − dz² is −0.03, with z along the axis of Vzz. These counts move charge from anions to cations, so they compare only between sites with like neighbours, and to about 0.03 electron. A positive imbalance makes Vzz more positive, but uneven p orbitals, which aren't counted, often outweigh it.", "The gradient at Ir is less sure than the known error says.", "At Ga and Si, a coarser mesh of k-points may change the gradient by up to a quarter, or by 0.04 × 10²¹ V/m² where it is small."]}, "run_times": {"this_property": ["r²SCAN single point with electric field gradients (5 atoms, 6,000 k-points): 36 s on 4 vCPUs (Intel Xeon).", "r²SCAN single point with electric field gradients on a coarser k-mesh as a check (5 atoms, 2,916 k-points): 22 s on 4 vCPUs (Intel Xeon).", "r²SCAN single point (5 atoms, 1,152 k-points): 11 s on 4 vCPUs (AMD EPYC).", "Together these used 4.6 vCPU-minutes."]}}